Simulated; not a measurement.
{"formula": "HgAlSe", "space_group": "P-6m2", "property": "band gap", "method": {"name": "HSE06, without phonons or spin–orbit coupling, but for the values that name the coupling", "program": "dft", "known_error": "In our tests on 27 semiconductors to which it gave under 1 eV, HSE06 missed the measured gap by 0.2 eV on average."}, "notes": ["The change that spin–orbit coupling makes to the gap is from HSE06 made self-consistent with it.", "In our tests on 16 gaps under 4 eV, HSE06 with the coupling was 0.2 eV narrower than measured on average, and it can be 1 eV narrower in an ionic crystal.", "The remaining notes are on the crystal's structure and ground state.", "The ground state's two gaps alone don't show whether spin–orbit coupling has inverted the bands."], "caution": "The crystal's structure or ground state is in some doubt; see the notes after the results.", "values": {"band_gap_eV": 0.08, "gap_type": "indirect", "valence_top_at": "H", "conduction_bottom_at": "L", "least_direct_gap_eV": 0.67, "least_direct_gap_at": "L", "band_gap_with_spin_orbit_eV": 0.19, "least_direct_gap_with_spin_orbit_eV": 0.75}, "structure": {"cell": {"a": 3.689, "c": 13.719}, "sites": [["Hg", "1a", 0, 0, 0], ["Hg", "1b", 0, 0, 0.5], ["Al", "2g", 0, 0, 0.1898], ["Se", "2h", "1/3", "2/3", 0.276]], "relaxed_in": "r²SCAN+rVV10", "starting_structure": "a calculated one from the Alexandria database"}, "ground_state": {"method": "r²SCAN+rVV10", "program": "dft", "energy_above_hull_meV_per_atom": 96, "band_gap_eV": 0.0, "band_gap_with_spin_orbit_eV": 0.06, "magnetic_order": "none"}, "notes_on_the_results": {"notes": ["The remaining notes are on the crystal's structure and ground state.", "The ground state's bands, in r²SCAN+rVV10, touch or overlap only slightly, and that functional can close a real gap."]}, "run_times": {"this_property": ["HSE06 single point with band energies, 4 runs (6 atoms, 128 k-points): from 13 s to 69 s (both of those: bands at 5 k-points) on 16 vCPUs, summing to 3.4 min.", "HSE06+SOC single point with band energies, 3 runs (6 atoms, 128 k-points): from 2.8 min (bands at 9 k-points) to 9.1 min (bands at 5 k-points) on 16 vCPUs, summing to 16 min.", "Together these used 5.3 vCPU-hours."]}}